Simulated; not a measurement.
{"formula": "ZnV2O6", "space_group": "C2/m", "property": "point defect", "of": {"defect": "Si on V's site"}, "method": {"name": "HSE06 supercell at one k-point, with the atoms relaxed from where r²SCAN left them after a search in PBEsol, and corrected for its size, with r²SCAN's changes of energy in a larger supercell of 144 atoms", "program": "VASP 6.6.1, with our DFT code for the band gap and the permittivities, and pydefect 0.10.1 for the correction", "known_error": "Only two deep acceptors' levels were checked, which were 0.06 and 0.13 eV deeper than measured; those tests had no larger supercell and no relaxation in the hybrid."}, "notes": ["Charges from +3 to −1 were calculated, in a supercell of 72 atoms whose images lie 9.6 Å apart. There, at one mean-value k-point, away from Γ, VASP relaxed 22 defect structures with PBEsol, and then, with r²SCAN, the best at each charge that the defect held. A relaxation stops, often at its first step in the second functional, once it is predicted to gain under 4 meV more in the first or 8 meV in the second, and that gain is counted. One that runs out of steps may have up to 50 meV left. The size correction (after Kumagai and Oba) uses a static permittivity of 10 to 27 by axis.", "This Si has no valence electron left to give once the defect's charge is −1, so at +1 the further holes are on the host's atoms, some of which may have formed a new bond. Only the nearest neighbours are listed, so longer bonds may be left out.", "The remaining notes are on the crystal's structure and ground state.", "A measured crystal that otherwise matches it is reported with a distortion to a lower symmetry, which the calculated one lacks.", "In our tests on thirteen oxides of pentavalent V, the gap in r²SCAN was from 13% narrower than the measured one to 30% wider, and more often wider."], "caution": "Some of these results are doubtful; see the notes after them.", "structure": {"cell": {"a": 9.265, "b": 3.478, "c": 6.632, "beta": 110.34}, "sites": [["Zn", "2a", 0, 0, 0], ["V", "4i", 0.1958, 0, 0.6607], ["O", "4i", 0.0379, 0, 0.7276], ["O", "4i", 0.3059, 0, 0.4325], ["O", "4i", 0.3458, 0, 0.8888]], "relaxed_in": "r²SCAN", "starting_structure": "a calculated one from the Materials Project"}, "values": {"host_band_gap_eV": 3.99, "stable_charges": [2, 1, 0, -1], "further_charges_may_be_stable": true, "transition_levels": [{"charges": "+2/+1", "above_valence_band_eV": 1.3, "below_conduction_band_eV": 2.68}, {"charges": "+1/0", "above_valence_band_eV": 1.37, "below_conduction_band_eV": 2.62}, {"charges": "0/-1", "above_valence_band_eV": 1.41, "below_conduction_band_eV": 2.57}], "capture_of_a_carrier": {"charge_before": 0, "captures": "electron", "zero_phonon_line_eV": 2.57, "relaxation_energy_eV": 1.28, "mean_phonon_energy_meV": 63, "huang_rhys_factor": 20.2, "classical_barrier_to_nonradiative_capture_eV": 0.33, "emission_peak_if_radiative_eV": 1.3, "emission_width_at_300_K_eV": 0.73}}, "ground_state": {"method": "r²SCAN", "program": "our DFT code", "energy_above_hull_meV_per_atom": 4, "magnetic_order": "none"}, "repeats": [{"of": "the study of a defect in HSE06", "report": ["Our DFT code repeated one HSE06 run for each charge that counts, on the structure that was picked from VASP's runs, with its own PAW files. Counting from the valence-band top, it has (+2/+1) at 1.39 eV (1.30 eV); (+1/0) at 1.39 eV (1.37 eV); (0/−1) at 1.43 eV (1.41 eV). The defect's emission peaks at 1.29 eV (1.30 eV). The band is 0.73 eV wide (0.73 eV) at 300 K, but that keeps the phonons' energy from VASP's forces. The light is that of the transition that was picked from VASP's levels, and its relaxation is 1.27 eV (1.28 eV). VASP's values are in brackets. The relaxations, the gap, the step from the supercell's k-point to the true valence-band top and the permittivity weren't repeated. Our DFT code's orbitals weren't examined, so VASP's runs decide which states count. The larger supercell wasn't repeated, so our DFT code's energies are the first one's, with the changes that VASP found in the larger."], "run_times": {"this_calculation": ["Our DFT code, HSE06 single point, 6 runs (72 atoms, 1 k-point): from 42 s (charged cell) to 1.7 min (spin-polarised) on 16 vCPUs (AMD EPYC), summing to 6.3 min.", "pydefect, finite-size charge corrections, 4 runs: 2 to 3 s each on 4 vCPUs (AMD EPYC), summing to 9 s.", "Our DFT code, r²SCAN single point with band energies (9 atoms, 240 k-points, bands at 26 k-points): 12 s on 4 vCPUs (AMD EPYC).", "Together these used 1.7 vCPU-hours."]}}], "notes_on_the_results": {"notes": ["VASP then relaxed the perfect cell and five of the defect's structures in HSE06, on the same lattice. The perfect cell's atoms moved by up to 0.04 Å, which gained 0.35 eV, and the defect's structures were given the same moves beforehand. The valence-band top is the perfect cell's highest level, moved by r²SCAN's step from its k-point to the true top. The gap of 3.99 eV is HSE06's by our DFT code on r²SCAN's structure, plus the 0.17 eV by which relaxing widened it at the cell's k-point.", "With r²SCAN, VASP also relaxed the states that are stable or nearly so in a larger supercell, of 144 atoms whose images lie 12.6 Å apart, and corrected them likewise. That changed their energies by −0.02 eV at +2, +0.01 eV at +1, 0.00 eV at 0 and 0.00 eV at −1. HSE06 wasn't run in that cell, and its energies at those charges are given the same changes.", "As the Fermi level rises through the gap, the defect's charge goes from +2 to +1, then 0, then −1. (+2/+1) lies 1.30 eV above the valence-band top and 2.68 eV below the conduction-band bottom. (+1/0) lies 1.37 eV above the valence-band top and 2.62 eV below the conduction-band bottom. (0/−1) lies 1.41 eV above the valence-band top and 2.57 eV below the conduction-band bottom.", "Counting from the valence-band top, the study from r²SCAN's energies, in HSE06's gap of 3.82 eV on r²SCAN's structure, has (+2/0) at 1.09 eV; (0/−1) at 1.28 eV.", "At a charge of −1, it has 5 O at 1.63 to 1.86 Å, where V had 4 O at 1.64 to 1.84 Å. At a charge of 0, with one unpaired electron and 84% of the atoms' spin on one O, it has 5 O at 1.62 to 1.77 Å, where V had 4 O at 1.64 to 1.84 Å. At a charge of +1, it has 6 O at 1.72 to 1.82 Å, where V had 4 O at 1.64 to 1.84 Å, and lies 0.6 Å off the site. At a charge of +2, with one unpaired electron and 95% of the atoms' spin on two O, it has 6 O at 1.70 to 1.92 Å, where V had 4 O at 1.64 to 1.84 Å, and lies 0.8 Å off the site, and one O atom has moved 0.8 Å towards the defect's site.", "At a charge of +3 the run of a structure that isn't among the stable ones in r²SCAN didn't finish soundly, and is left out.", "The defect's own relaxation in HSE06 gained 0.06 eV at +2, 0.08 eV at +1, 0.05 eV at 0 and 0.02 eV at −1.", "At a charge of 0 the defect can capture an electron from the conduction-band bottom, which frees 2.57 eV. The atoms then move, by 3.2 amu^½ Å in mass-weighted distance, and give 1.28 eV to phonons, so the emission peaks at 1.30 eV. Of that relaxation, 0.30 eV is the correction for the cell's size, mostly for the ions' polarisation beyond it. The motion and its forces are only those within the cell. By the forces that set off that motion, the phonons' mean energy is 63 meV, and so the Huang–Rhys factor is 20. That makes the band 0.67 eV wide at half its height in the cold, and 0.73 eV at 300 K. The two states' parabolas cross 0.33 eV up, which is the classical barrier to capture without light. Any error in HSE06's gap passes into these energies. Stiff modes rule the phonons' mean energy, so the Huang–Rhys factor is a lower bound. In our one test, HSE06 put the emission of C in GaN 0.6 eV too low.", "The charges +1 and 0 are stable by 0.04 eV at most, which is within this method's error, so they may not all be stable. In such a compound of V, HSE06's gap may be too wide as well as too narrow, and the levels' depths err with it."]}, "run_times": {"this_property": ["Our DFT code, r²SCAN single point (9 atoms, 108 k-points): 6 s on 4 vCPUs (AMD EPYC).", "Our DFT code, HSE06 single point with band energies (9 atoms, 108 k-points, bands at 6 k-points): 59 s on 16 vCPUs (AMD EPYC).", "Our DFT code, r²SCAN single point with band energies (9 atoms, 240 k-points, bands at 4 k-points): 9 s on 4 vCPUs (AMD EPYC).", "Our DFT code, r²SCAN DFPT Γ-point phonons, permittivity and Born charges with their ground state (9 atoms, 144 k-points, further k-points of its own for the field's response): 16 s on 16 vCPUs (AMD EPYC).", "pydefect, finite-size charge corrections, 31 runs: 2 to 5 s each on 4 vCPUs, summing to 66 s.", "Its runs, timed or not, include those on the perfect crystal, and the semilocal search for the defect's structures."]}}